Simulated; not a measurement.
{"formula": "MoNi2Pd", "space_group": "P4/mmm", "property": "Bader charges", "method": {"name": "r²SCAN, with Bader's analysis of the density", "program": "our DFT code", "known_error": "In our tests on over 100 crystals, our DFT code's and VASP's mean charges of an element differed by 0.01 e in the median, and by about 0.3 e at most, in perchlorates, where our DFT code's match a calculation with all the electrons."}, "notes": ["A Bader charge is not an oxidation state: in a salt it's usually smaller, and in an alloy it also counts how the atoms share the space.", "Our own script averages the atoms' charges, and gives any maximum of the density on a bond between two like atoms of a non-metal or metalloid to those atoms.", "Electrons between the atoms, as in an electride, count as an atom's unless the density has a maximum there."], "structure": {"cell": {"a": 2.658, "c": 7.257}, "sites": [["Mo", "1a", 0, 0, 0], ["Ni", "2h", 0.5, 0.5, 0.2449], ["Pd", "1b", 0, 0, 0.5]], "relaxed_in": "r²SCAN", "starting_structure": "a calculated one from the Alexandria database"}, "values": {"mean_charges_e": {"Mo": 0.54, "Ni": -0.14, "Pd": -0.25}, "mean_basin_volumes_Å3": {"Mo": 13.5, "Ni": 11.4, "Pd": 15.0}}, "ground_state": {"method": "r²SCAN", "program": "our DFT code", "energy_above_hull_meV_per_atom": 85, "magnetic_order": "none"}, "run_times": {"this_property": ["Our DFT code, r²SCAN single point with Bader charges (4 atoms, 4,056 k-points): 46 s on 4 vCPUs (Intel Xeon)."]}}